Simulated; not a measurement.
{"formula": "YScSe3", "space_group": "C2/m", "property": "point defect", "of": {"defect": "Y vacancy"}, "method": {"name": "r²SCAN+rVV10 supercell at one k-point, searched from several starting structures in PBEsol, corrected for its size, and set against HSE06's band edges", "program": "VASP 6.6.1, with our DFT code for the band edges and the permittivity, and pydefect 0.10.1 for the correction"}, "notes": ["Charges from +1 to −3 were calculated, in a supercell of 50 atoms whose images lie 11.0 Å apart. There, at one mean-value k-point, away from Γ, VASP relaxed 40 defect structures with PBEsol, and then, with r²SCAN+rVV10, the best at each charge that the defect held. A relaxation stops, often at its first step in the second functional, once it is predicted to gain under 4 meV more in the first or 8 meV in the second, and that gain is counted. One that runs out of steps may have up to 50 meV left. The size correction (after Kumagai and Oba) uses a static permittivity of 18 to 26 by axis.", "At a charge of −1 or above, the vacancy's holes can bond the anions around it in many ways. So further starting structures brought those anions together, or moved one towards the empty site. The most promising new structures, if any, were also relaxed in r²SCAN+rVV10, and count where it finds them clearly lower. A still lower one isn't ruled out."], "caution": "Some of these results are doubtful; see the notes after them.", "structure": {"cell": {"a": 6.822, "b": 12.063, "c": 6.68, "beta": 109.79}, "sites": [["Y", "4g", 0, 0.3318, 0], ["Sc", "2a", 0, 0, 0], ["Sc", "2d", 0, 0.5, 0.5], ["Se", "4i", 0.25, 0, 0.743], ["Se", "8j", 0.244, 0.156, 0.2535]], "relaxed_in": "r²SCAN+rVV10", "starting_structure": "a calculated one from the Alexandria database"}, "values": {"host_band_gap_eV": 1.44, "stable_charges": [1, -1, -3], "further_charges_may_be_stable": true, "transition_levels": [{"charges": "+1/-1", "above_valence_band_eV": 0.35, "below_conduction_band_eV": 1.09}, {"charges": "-1/-3", "above_valence_band_eV": 0.76, "below_conduction_band_eV": 0.68}], "formation_energy_with_fermi_level_at_valence_band_top_eV": {"+1": 1.97, "-1": 2.68, "-3": 4.2}, "formation_energy_with_fermi_level_in_mid_gap_eV": 1.96, "growth_for_these_energies": {"favours_the_defect": "most", "chemical_potentials_from_elements_at_0_K_eV": {"Y": -5.13}, "in_equilibrium_with": ["the phases into which the crystal would decompose, in its place", "solid Y₂Se₃ from the Materials Project", "solid Y₈Se₁₅ (structure by analogy)"]}, "opposite_growth": {"chemical_potentials_from_elements_at_0_K_eV": {"Y": -2.6}, "in_equilibrium_with": ["the phases into which the crystal would decompose, in its place", "solid Sc₂Se₃ from the Materials Project", "solid Y₂Se₃ from the Materials Project", "solid Sc₃Se₄ (structure by analogy)"], "adds_to_formation_energy_eV": 2.53}}, "ground_state": {"method": "r²SCAN+rVV10", "program": "our DFT code", "energy_above_hull_meV_per_atom": 25, "magnetic_order": "none"}, "notes_on_the_results": {"notes": ["Aligned by the mean electrostatic potential, HSE06's valence-band top lies 0.22 eV below r²SCAN+rVV10's, and its conduction-band bottom 0.23 eV above r²SCAN+rVV10's, whose gap is 0.99 eV with the supercell's settings. Unless it is said below, a deep level stays put while those edges move, so its depth changes by that edge's shift.", "The level (+1/−1) is where those two charges cross, but the charge 0 may be stable between them, since its hole might trap itself in so polar a crystal, and no distortion that would trap it was calculated. The charge of +1 may not be stable at all, since the state at a charge of 0 may lie lower. The level (−1/−3) takes more than one electron at once, but there the charge −2 lies 0.04 eV higher with its hole self-trapped (and its self-interaction taken out), so near that a negative U isn't shown.", "At a charge of −3, its 6 nearest Se (at first 2.82 to 2.87 Å away) move about 0.05 Å outwards. At a charge of −1, its 6 nearest Se (at first 2.82 to 2.87 Å away) move by up to 0.2 Å outwards and 0.8 Å inwards, and two Se have formed a bond of 2.41 Å. At a charge of +1, one Se atom nearby moves 2.2 Å, into the empty site, and then has 3 Se at 2.41 to 2.77 Å.", "These energies put the crystal 25 meV per atom above its competing phases of other formulas, which is within the functional's error, so it is taken as level with them, which narrows the chemical potentials' range or fixes them.", "The following capture's numbers are only for information, and aren't settled, since one of its two states is never stable. At a charge of −2 the defect can capture an electron from the conduction-band bottom, which frees 0.72 eV. The atoms then move, by 3.1 amu^½ Å in mass-weighted distance, and give 0.45 eV to phonons, so the emission peaks at 0.27 eV. Of that relaxation, 0.16 eV is the correction for the cell's size, mostly for the ions' polarisation beyond it. The motion and its forces are only those within the cell. By the forces that set off that motion, the phonons' mean energy is 23 meV, and so the Huang–Rhys factor is 19. That makes the band 0.24 eV wide at half its height in the cold, and 0.37 eV at 300 K. The two states' parabolas cross 0.04 eV up, which is the classical barrier to capture without light. Any error in HSE06's gap passes into these energies. This capture is at the level (−2/−3), 0.72 eV above the valence-band top and 0.72 eV below the conduction-band bottom. That isn't among the levels above, since the state at a charge of −2 misses being stable by 0.04 eV where it comes nearest. In that state the hole traps itself. 54% of its orbital is on one Se, with 21% in all on two more Se nearby. The first Se's 2 bonds to Sc, of 2.62 to 2.65 Å, lengthen by 0.13 Å, and its bond to Y, of 2.76 Å, lengthens by 0.10 Å.", "These further numbers aren't settled. A state at a charge of 0 isn't counted, since this method can't put a further, loosely held hole on the same footing as the trapped first one. If it is counted, then by r²SCAN+rVV10's own states, at +1, 0, −1, −2 and −3, without the trapped one, (0/−1) lies 0.06 eV inside the valence band.", "With the Fermi level at the conduction-band bottom, Sc on Y's site and a distant vacancy of Sc together cost 0.6 eV less, so there this vacancy may turn into such a pair.", "With the Fermi level at the valence-band top, the formation energy is 3.48 eV at a charge of −2. By these runs that charge is never stable.", "With the Fermi level less than 0.04 eV below the conduction-band bottom its energy is below zero, so it would form until it had pushed the Fermi level back.", "At a charge of +1 it has in effect become Se on Y's site beside a vacancy of Se. No barrier to that change was calculated, so a plain vacancy may persist, with other levels. Only the nearest neighbours are listed, so longer bonds may be left out.", "The remaining notes are on the crystal's structure and ground state.", "At its size, the gap in r²SCAN+rVV10 is typically 20 to 40% too narrow, by our tests, and can be under half the real one."], "on_the_method": {"known_error": "This sort of defect wasn't checked systematically, but donors' levels deeper than 0.1 eV were 0.4 eV from measured ones on average, and anion vacancies' 0.6 eV; formation energies were 0.5 eV off for Schottky and Frenkel pairs, nearly all in halides, and a like calculation of neutral oxygen vacancies was 0.8 eV off."}}, "run_times": {"this_property": ["Our DFT code, r²SCAN single point, 2 runs (10 atoms): 8 s (36 k-points) and 21 s (180 k-points) on 4 vCPUs (AMD EPYC).", "Our DFT code, r²SCAN single point with band energies, 3 runs (10 atoms): from 12 s (80 k-points, bands at 4 k-points) to 25 s (36 k-points, bands at 68 k-points) on 4 vCPUs (AMD EPYC), summing to 50 s.", "Our DFT code, HSE06 single point (10 atoms, 4×4×4 k-mesh): 78 s on 16 vCPUs (AMD EPYC).", "Our DFT code, r²SCAN DFPT Γ-point phonons, permittivity and Born charges with their ground state (10 atoms, 4×4×4 k-mesh, further k-points of its own for the field's response): 65 s on 16 vCPUs (AMD EPYC).", "pydefect, finite-size charge corrections, 49 runs: 2 to 6 s each on 4 vCPUs, summing to 2.5 min.", "Its runs, timed or not, include those on the perfect crystal, and any on an element, but not those behind its hull of competing phases."]}}